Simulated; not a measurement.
{"formula": "Cs2InVBr6", "space_group": "Fm-3m", "property": "magnetic ordering temperature, exchange couplings and magnons", "method": {"name": "r²SCAN+U+rVV10 (U = 1 eV on V) fit to collinear orders' energies, with a classical Monte Carlo", "program": "The DFT code and UppASD 6.0.2", "known_error": "On oxides and fluorides with a U it was mostly too low, and came within a quarter of the measured ordering temperature for 7 of 9 in our first test but only 1 of 11 in a second, where it gave 0.1 to 2 times the measured one, and it was far too high for a ferromagnetic iodide."}, "notes": ["These values belong to the calculated collinear order, which may well not be the real one, and another order would have others.", "The couplings are from the energies of collinear orders, with the relaxed crystal held. 12 runs were made, in cells of up to 40 atoms. The k-meshes have 16 to 30 points.", "The Curie–Weiss temperature is much rougher than an ordering temperature, and can have the wrong sign where couplings compete.", "With the same couplings, quantum spins S would have mean-field and Curie–Weiss temperatures (S + 1)/S times as large as these classical ones.", "With a U the couplings and magnons may still be too strong. Classical spins order too low, which can hide that in the temperature.", "The remaining notes are on the crystal's structure and ground state.", "In our tests on five chlorides and bromides, the gap in r²SCAN with a U was up to 1.5 eV too narrow.", "r²SCAN+U+rVV10 can choose the wrong magnetic order, or give one to a crystal that really has none."], "caution": "Some of these results are doubtful; see the notes after them.", "structure": {"cell": {"a": 11.165}, "sites": [["Cs", "8c", 0.25, 0.25, 0.25], ["In", "4a", 0, 0, 0], ["V", "4b", 0.5, 0.5, 0.5], ["Br", "24e", 0.2709, 0, 0]], "relaxed_in": "r²SCAN+U+rVV10 (U = 1 eV on V)", "starting_structure": "a calculated one from the Alexandria database"}, "values": {"neel_temperature_K": null}, "ground_state": {"method": "r²SCAN+U+rVV10", "program": "dft", "energy_above_hull_meV_per_atom": 106, "magnetic_order": "antiferromagnetic"}, "notes_on_the_results": {"notes": ["The fit is too poor for any of the figures below to be given as a value. Such a misfit comes from couplings of more than two spins, from orbitals that are filled differently in different orders, or from longer couplings than could be fitted.", "They are fitted to E = −Σ J e·e over pairs of unit vectors, so a positive J favours parallel spins. There are 4 couplings, out to 7.9 Å, which take in those of longer bonds. Of the couplings, 3 are too small to tell from none, and taken as none. The fit misses the energies by 3.0 meV per spin, where those energies span 12 meV per spin. The spins are V 2.0 μB, by the orders' net moments.", "The chief couplings in meV, each with the first atom's number of such neighbours: V–V −1.86 (4 at 7.89 Å).", "All of one atom's couplings add up to: V −7.44 meV.", "Cooled in UppASD, the model ends in a spiral or canted state, 7.4 meV per spin below this order. In that state the V–V pairs at 7.89 Å that are parallel in this order have a mean cosine of −1.00.", "In a classical Monte Carlo (UppASD) the cooled state orders at 12 K, against 29 K in mean field. That state isn't the collinear order that was calculated. In one direction its order has next to no stiffness, since its layers or chains are hardly coupled or since couplings cancel, and a lone layer or chain of such spins never quite orders. So the Monte Carlo's figure is only an estimate: the temperature at which the order spreads across the finite sample that was simulated, or across one of its layers. Whether and where the real crystal orders would depend on its anisotropy and on quantum fluctuations, which are left out. The Curie–Weiss temperature is −29 K for these classical spins."]}, "run_times": {"this_property": ["r²SCAN+U+rVV10 single point, 12 runs (spin-polarised): from 20 s (40 atoms, 16 k-points) to 2.5 min (40 atoms, 18 k-points) on 16 vCPUs (Intel Xeon), summing to 10 min.", "UppASD, classical Heisenberg Monte Carlo temperature scan with the model's ground state (2 spins and 4 couplings per cell, supercells of some thousands of spins): 66 s on 16 vCPUs (AMD EPYC).", "Together these used 3.1 vCPU-hours."]}}